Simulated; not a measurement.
{"formula": "BaZrO3", "space_group": "Pm-3m", "property": "the elastic constants, and the bulk, shear and Young's moduli, in a hybrid", "method": {"name": "small strains in a hybrid, starting from the crystal as relaxed in B3LYP", "program": "dft", "run_in": "B3LYP", "as_run": ["The DFT code strained the relaxed crystal in B3LYP. Its stresses are corrected for a coarse k-mesh by runs of r²SCAN."], "in_general": "The crystal is strained slightly along each independent direction, in the hybrid that relaxed it and its own magnetic order. Each cell's atoms are relaxed on a coarse k-mesh, and r²SCAN's change of stress on a fine one corrects for that, except in a magnetic or correlated insulator, or where a strain nearly closes r²SCAN's gap. The moduli are Hill's means at 0 K. The DFT code relaxes the crystal and each strained cell's atoms, and gives the stresses. Our own scripts combine them and fit the constants."}, "notes": ["The DFT code strained the relaxed crystal in B3LYP. Its stresses are corrected for a coarse k-mesh by runs of r²SCAN."], "structure": {"cell": {"a": 4.232}, "sites": [["Ba", "1a", 0, 0, 0], ["Zr", "1b", 0.5, 0.5, 0.5], ["O", "3c", 0, 0.5, 0.5]], "relaxed_in": "B3LYP", "starting_structure": "a measured one from the Crystallography Open Database"}, "values": {"bulk_modulus_in_GPa": 156, "shear_modulus_in_GPa": 97, "Young's_modulus_in_GPa": 241}, "notes_on_the_results": {"notes": ["Elastic constants in GPa (atoms relaxed under strains of about 1%): C₁₁ = 298, C₁₂ = 85.1, C₄₄ = 91.0.", "A polycrystal, by Hill's mean: bulk modulus 156 GPa, shear modulus 96.8 GPa, Young's modulus 241 GPa, Poisson's ratio 0.24.", "Held at the hybrid's lattice and not its own, and with its atoms relaxed, r²SCAN gives a bulk modulus of 150 GPa and a shear modulus of 95.8 GPa."]}, "run_times": {"this_calculation": ["r²SCAN relaxation in a fixed cell for the elastic constants, 3 runs (5 atoms, 256 k-points, 1 step): 8 to 13 s each on 4 vCPUs (AMD EPYC), summing to 31 s.", "B3LYP relaxation in a fixed cell for the elastic constants, 2 runs (5 atoms, 54 k-points, 1 step): 5 to 21 s each on 16 vCPUs.", "r²SCAN single point for the elastic constants, 4 runs (5 atoms): from 5 s (54 k-points) to 8 s (256 k-points) on 4 vCPUs (AMD EPYC), summing to 25 s.", "Together these used 11 vCPU-minutes."]}}